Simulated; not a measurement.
{"formula": "FrAuS", "space_group": "Cmcm", "property": "electric field gradients and quadrupole couplings", "method": {"name": "r²SCAN+rVV10", "program": "dft", "known_error": "These runs use's own PAW data, which differ from the ground state's."}, "notes": ["The gradients are for atoms at rest. Vzz is the tensor's principal value of largest size. A coupling is the size of eQVzz/h, for the isotope's tabulated quadrupole moment Q (Stone, IAEA, INDC(NDS)-0833, 2021).", "Spin–orbit coupling is left out, which can move the gradients at and beside Au. In our tests it moved some heavy elements' by next to nothing, and Bi's in Bi₂Se₃ by over half.", "We haven't compared a gradient at Fr with measurement, so the known error doesn't cover it.", "The remaining notes are on the crystal's structure and ground state.", "Nearly all the compounds of Fr from which the hull is built are copies of like elements' compounds, so a missing competing phase is likelier than usual.", "The gap in r²SCAN+rVV10 is typically 20 to 30% too narrow, by our tests.", "With spin–orbit coupling a gap in r²SCAN+rVV10 is usually too narrow, so it needn't be nearer the real one than the gap without."], "values": {"sites": {"Fr": {"Vzz_1e21_V_per_m2": -24.6, "asymmetry": 0.65}, "Au": {"Vzz_1e21_V_per_m2": -56.6, "asymmetry": 0.13, "Vzz_axis": "towards a neighbouring S", "isotope": "197Au", "quadrupole_coupling_size_MHz": 749, "highest_NQR_line_MHz": 376}, "S": {"Vzz_1e21_V_per_m2": -12.2, "asymmetry": 0.28, "isotope": "33S", "quadrupole_coupling_size_MHz": 20.5, "highest_NQR_line_MHz": 10.4}}}, "structure": {"cell": {"a": 7.082, "b": 8.55, "c": 6.735}, "sites": [["Fr", "4c", 0, 0.375, 0.25], ["Au", "4a", 0, 0, 0], ["S", "4c", 0, 0.8133, 0.25]], "relaxed_in": "r²SCAN+rVV10", "starting_structure": "a guess, made by putting other elements into another crystal's structure, with its cell estimated from like compounds, by learned potentials and a fit to DFT's volumes"}, "ground_state": {"method": "r²SCAN+rVV10", "program": "dft", "energy_above_hull_meV_per_atom": 0, "magnetic_order": "none"}, "notes_on_the_results": {"notes": ["Among the atoms of Au, Vzz lies along 2 different directions.", "By Löwdin's projections in the DFT code, Au's d orbitals hold 9.70 electrons, and dxy + dx²−y² − (dxz + dyz)/2 − dz² is +0.26, with z along the axis of Vzz. These counts move charge from anions to cations, so they compare only between sites with like neighbours, and to about 0.03 electron. A positive imbalance makes Vzz more positive, but uneven p orbitals, which aren't counted, often outweigh it.", "The gradient at Au is less sure than the known error says. Those of linear gold(I) were 11 to 38% too small, and those of square-planar gold(III) up to 1.9 mm/s off, most of all where the measured one is near zero."]}, "run_times": {"this_property": ["r²SCAN+rVV10 single point with electric field gradients (6 atoms, 192 k-points): 16 s on 4 vCPUs (Intel Xeon).", "r²SCAN+rVV10 single point (6 atoms, 192 k-points): 18 s on 4 vCPUs (Intel Xeon).", "Together these used 2.3 vCPU-minutes."]}}